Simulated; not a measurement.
{"formula": "ScCrIr2Sb2", "space_group": "Pmn2_1", "property": "electric field gradients and quadrupole couplings", "method": {"name": "r²SCAN", "program": "dft", "known_error": "These runs use the DFT code's usual PAW data, as the ground state did."}, "notes": ["The gradients are for atoms at rest. Vzz is the tensor's principal value of largest size. A coupling is the size of eQVzz/h, for the isotope's tabulated quadrupole moment Q (Stone, IAEA, INDC(NDS)-0833, 2021). A site's number counts its element's sites in the structure's order.", "Spin–orbit coupling is left out, which can move the gradients at and beside Ir and Sb. In our tests it moved some heavy elements' by next to nothing, and Bi's in Bi₂Se₃ by over half.", "The gradients are those of the magnetic state, whose order, uneven filling of the orbitals or slight distortion can give a site a gradient or an asymmetry that the structure's symmetry forbids. Where it makes a site's atoms differ, the largest is given. An NQR line leaves out the hyperfine field of that order, which would split it.", "The remaining notes are on the crystal's structure and ground state.", "r²SCAN puts the magnetic metals Cr, Fe and Co too low in energy beside many of their compounds, so one that has been made can seem unstable, most of all where that element is among its competing phases.", "A non-collinear magnetic order, of which none was calculated, may be lower.", "r²SCAN can give a metal moments that are too large, or that the real one lacks, and can choose the wrong order."], "caution": "Some of these results are doubtful; see the notes after them.", "structure": {"cell": {"a": 4.393, "b": 8.756, "c": 6.184}, "sites": [["Sc", "2a", 0, 0.1262, 0], ["Cr", "2a", 0, 0.6227, 0.0111], ["Ir", "2a", 0, 0.3836, 0.2677], ["Ir", "2a", 0, 0.8636, 0.2428], ["Sb", "2a", 0, 0.1242, 0.4959], ["Sb", "2a", 0, 0.6255, 0.5193]], "relaxed_in": "r²SCAN", "starting_structure": "a calculated one from the Open Quantum Materials Database"}, "values": {"sites": {"Sc": {"Vzz_1e21_V_per_m2": 0.51, "asymmetry": 0.62, "isotope": "45Sc", "quadrupole_coupling_size_MHz": 2.71, "highest_NQR_line_MHz": 0.557}, "Cr": {"Vzz_1e21_V_per_m2": -0.31, "asymmetry": 0.84, "isotope": "53Cr", "quadrupole_coupling_size_MHz": 1.11, "highest_NQR_line_MHz": 0.616}, "Ir1": {"Vzz_1e21_V_per_m2": -6.89, "asymmetry": 0.13, "Vzz_axis": "along its bonds to Sb and Sc", "isotope": "191Ir", "quadrupole_coupling_size_MHz": 136, "highest_NQR_line_MHz": 68.2}, "Ir2": {"Vzz_1e21_V_per_m2": 10.2, "asymmetry": 0.23, "Vzz_axis": "along its bonds to Cr and Sb", "isotope": "191Ir", "quadrupole_coupling_size_MHz": 202, "highest_NQR_line_MHz": 102}, "Sb1": {"Vzz_1e21_V_per_m2": -4.97, "asymmetry": 0.59, "isotope": "121Sb", "quadrupole_coupling_size_MHz": 65.3, "highest_NQR_line_MHz": 18.5}, "Sb2": {"Vzz_1e21_V_per_m2": 3.84, "asymmetry": 0.45, "isotope": "121Sb", "quadrupole_coupling_size_MHz": 50.4, "highest_NQR_line_MHz": 14.6}}}, "ground_state": {"method": "r²SCAN", "program": "dft", "energy_above_hull_meV_per_atom": 13, "magnetic_order": "antiferromagnetic"}, "notes_on_the_results": {"notes": ["By Löwdin's projections in the DFT code, Ir1's d orbitals hold 8.21 electrons, and dxy + dx²−y² − (dxz + dyz)/2 − dz² is −0.05, with z along the axis of Vzz; Ir2's d orbitals hold 8.23 electrons, and dxy + dx²−y² − (dxz + dyz)/2 − dz² is +0.08, with z along the axis of Vzz. These counts move charge from anions to cations, so they compare only between sites with like neighbours, and to about 0.03 electron. A positive imbalance makes Vzz more positive, but uneven p orbitals, which aren't counted, often outweigh it.", "The gradient at Ir1 and Ir2 is less sure than the known error says.", "At Sc, Cr, Sb1 and Sb2, a coarser mesh of k-points may change the gradient by up to a quarter, or by 0.04 × 10²¹ V/m² where it is small.", "Where the asymmetry is near 1, Vzz's sign and axis say little.", "The remaining notes are on the crystal's structure and ground state.", "In its magnetic order, a distortion strains the crystal by up to 0.4% and shifts atoms by up to 0.02 Å, which is averaged out in the structure that is given."]}, "run_times": {"this_property": ["r²SCAN single point with electric field gradients (24 atoms, 420 k-points, spin-polarised): 17 min on 16 vCPUs (Intel Xeon).", "r²SCAN single point with electric field gradients on a coarser k-mesh as a check (24 atoms, 180 k-points, spin-polarised): 4.5 min on 16 vCPUs (Intel Xeon).", "r²SCAN single point (24 atoms, 192 k-points, spin-polarised): 4.6 min on 16 vCPUs (AMD EPYC).", "Together these used 6.9 vCPU-hours."]}}